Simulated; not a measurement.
{"formula": "Tb4Rh7Sb6", "space_group": "Im-3m", "property": "relaxed structure and formation energy", "method": {"name": "r²SCAN", "program": "our DFT code", "known_error": "On compounds of trivalent lanthanides with 4f in the core in our tests, it missed measured volumes by 1.5% and five formation enthalpies by 0.1 eV per atom on average. Its competing phases and elements may have used any of our builds. Put on one zero, their energies agreed within 0.13 meV per atom in nine of ten, but about one magnetic run in fifty ended in another state."}, "notes": ["A learned potential took the relaxation's first steps, and DFT finished it. No distortion of lower symmetry was looked for, except any that an order of spins or orbitals brings, so the crystal may be unstable against one.", "The values with spin–orbit coupling rest on a further run, with no atom moved. All the others leave it out. The coupling's change in the states at the Fermi level is from a coarse mesh of k-points, which in our tests left it up to 0.06 per eV per atom off.", "The hull is built from a list of measured and predicted phases of these elements, in the same method. Most of those were relaxed by a learned potential and then loosely by DFT, which in a few left the potential's cell as it was.", "The states at the Fermi level are averaged over about 0.1 eV.", "A label such as Rh1 counts that element's sites, in the structure's order.", "Our list of phases has no other structure of this formula, so none was compared.", "Tb is calculated as trivalent, with its 4f electrons held in the core, so their moment and levels are left out. Its PAW file is pslibrary's, regenerated with an added f projector that was set by agreement with VASP.", "Holding 4f in the core leaves false steps in formation energy from one lanthanide to the next. The energy above the hull mostly cancels these steps. A frozen 4f shell overstates the lanthanides' contraction.", "Its values with spin–orbit coupling are our DFT code's without it, plus the changes that VASP finds in r²SCAN, since our DFT code can't add it with our PAW files that hold 4f electrons in the core."], "structure": {"cell": {"a": 8.75}, "sites": [["Tb", "8c", 0.25, 0.25, 0.25], ["Rh", "2a", 0, 0, 0], ["Rh", "12d", 0.25, 0, 0.5], ["Sb", "12e", 0.3184, 0, 0]], "relaxed_in": "r²SCAN", "before_relaxation": {"source": "a calculated one from the Materials Project", "space_group": "Im-3m", "cell": {"a": 8.754}, "sites": [["Tb", "8c", 0.25, 0.25, 0.25], ["Rh", "2a", 0, 0, 0], ["Rh", "12d", 0.25, 0, 0.5], ["Sb", "12e", 0.3185, 0, 0]]}}, "values": {"formation_energy_eV_per_atom": -0.972, "energy_above_hull_meV_per_atom": 0, "band_gap_eV": 0.0, "states_at_fermi_level_per_eV_per_atom": 0.47, "unenhanced_sommerfeld_coefficient_mJ_per_K2_per_mol_of_atoms": 1.11, "density_g_per_cm3": 10.34, "volume_Å3_per_atom": 19.7, "magnetic_order_without_4f_moments": "none", "formation_energy_with_spin_orbit_eV_per_atom": -0.965, "band_gap_with_spin_orbit_eV": 0.0, "states_at_fermi_level_with_spin_orbit_per_eV_per_atom": 0.47, "dimensions_of_bonding": 3, "is_polar": false, "nearest_neighbours_Å": {"Rh–Sb": 2.7, "Tb–Rh": 3.09}, "neighbours": {"Tb": "6 Rh at 3.09 Å and 6 Sb at 3.15 Å [distorted cuboctahedron]", "Rh1": "6 Sb at 2.79 Å [octahedron]", "Rh2": "4 Sb at 2.70 Å, 4 Rh at 3.09 Å and 4 Tb at 3.09 Å", "Sb": "5 Rh (4 at 2.70 and 1 at 2.79 Å), 4 Tb at 3.15 Å and 1 Sb at 3.18 Å"}, "lowest_mixture_of_other_formulas": [{"formula": "TbRhSb", "space_group": "Pnma", "share_of_atoms": 0.618, "formation_energy_eV_per_atom": -1.127, "structure_is_from": "the Materials Project"}, {"formula": "TbRh6Sb4", "space_group": "P-6m2", "share_of_atoms": 0.324, "formation_energy_eV_per_atom": -0.641, "structure_is_from": "OQMD"}, {"formula": "RhSb", "space_group": "Pnma", "share_of_atoms": 0.059, "formation_energy_eV_per_atom": -0.524, "structure_is_from": "the Materials Project"}], "energy_above_that_mixture_meV_per_atom": -38}, "notes_on_the_results": {"notes": ["The formation energy is relative to hcp Tb (taken without spin, though weak 5d moments would lower that metal by about 20 meV per atom in r²SCAN with 4f frozen), fcc Rh and rhombohedral Sb.", "The relaxed crystal is itself among the listed phases, one from the Materials Project, and the Materials Project or the COD lists a sample in its space group.", "No lower state came from starting with parallel or opposed spins."]}, "run_times": {"relaxation_and_ground_state": ["The learned potential PET-OMat, first guess at the structure, which DFT may not use (17 atoms): 8 s on 4 vCPUs (AMD EPYC).", "Our DFT code, r²SCAN single point, 9 runs (17 atoms): from 10 s (5×5×5 k-mesh, light settings) to 31 s (5×5×5 k-mesh, spin-polarised, light settings) on 4 vCPUs (AMD EPYC), summing to 2.8 min.", "Our DFT code, r²SCAN single point, 3 runs (spin-polarised, light settings): from 13 s (17 atoms, 5×5×5 k-mesh) to 33 s (34 atoms, 54 k-points) on 16 vCPUs (AMD EPYC), summing to 60 s.", "Our DFT code, r²SCAN relaxation (17 atoms, 5×5×5 k-mesh, 4 steps): 11 s on 16 vCPUs (AMD EPYC).", "Our DFT code, r²SCAN single point with band energies (17 atoms, 6×6×6 k-mesh, bands at 47 k-points): 13 s on 16 vCPUs (AMD EPYC)."]}}